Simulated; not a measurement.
{"formula": "Ba2MgIn4Al3", "space_group": "P-4m2", "property": "optical response and colour of a metal", "method": {"name": "r²SCAN", "program": "dft", "known_error": "In our tests on 21 metals, its reflectance near 633 nm missed the measured one by 4 percentage points in the median, but by 19 to 28 in copper, TiN and AuAl₂, and in an earlier test by 38 in VN."}, "notes": ["The spectrum is that of independent particles, without local fields or spin–orbit coupling. The free electrons' damping isn't calculated, but taken as 0.1 eV. The transitions between bands are smeared by 0.1 eV, and their lifetimes, which would smooth peaks and dips, are left out.", "A reflectance is a flat surface's at normal incidence, and the colour is that of its mirror reflection in daylight. They and ε are means over polarisations. The film is free-standing and has that mean ε, and the sunlight is AM1.5G. The sphere is far smaller than the wavelength, and a value for a range is a mean over photon energy.", "The lowest plasmon is taken as the first energy at which ε₁ rises through zero with an ε₂ under 2, or under 5 if that zero is sharp. The strongest peak of energy loss can lie far higher. Over 8 eV ε₁ often grazes zero, so the plasmon can be many eV wide, and another zero could have counted. Its energy hasn't been tested against measurement."], "values": {"unscreened_plasma_energy_of_free_electrons_eV": 3.6, "least_unscreened_plasma_energy_over_polarisations_eV": 1.84, "polarisation_of_plasmon_and_onset": "across c", "lowest_plasmon_eV": 11.04, "interband_onset_eV": null, "reflectance_percent": {"450 nm": 62, "550 nm": 58, "633 nm": 59, "650 nm": 58}, "permittivity_at_633_nm": {"ε1": 0.63, "ε2": 28}, "interband_ε2": {"0.5 eV": 42, "0.75 eV": 28, "1 eV": 25, "1.25 eV": 22, "1.5 eV": 25, "2 eV": 27, "3 eV": 16, "5 eV": 4.1}, "colour_CIELAB": {"L*": 81, "a*": 1, "b*": -3, "C*": 3}, "sunlight_absorbed_by_an_opaque_piece_percent": 41, "daylight_through_a_10_nm_film_percent": 17, "width_of_hyperbolic_range_eV": 0.0, "absorption_of_a_small_sphere_in_water_um2_per_um3": {"400 to 700 nm": 12, "700 to 1350 nm": 5.0}, "mean_interband_ε2_from_800_to_2500_nm": 27}, "structure": {"cell": {"a": 4.78, "c": 11.893}, "sites": [["Ba", "2g", 0, 0.5, 0.2555], ["Mg", "1a", 0, 0, 0], ["In", "1c", 0.5, 0.5, 0.5], ["In", "1d", 0, 0, 0.5], ["In", "2g", 0, 0.5, 0.8636], ["Al", "1b", 0.5, 0.5, 0], ["Al", "2g", 0, 0.5, 0.6324]], "relaxed_in": "r²SCAN", "starting_structure": "a calculated one from the Alexandria database"}, "ground_state": {"method": "r²SCAN", "program": "dft", "energy_above_hull_meV_per_atom": 17, "magnetic_order": "none"}, "notes_on_the_results": {"notes": ["The free electrons' plasma energy is 3.60 eV (4.2 across c and 1.8 along c). The plasmon is given for light polarised across c, where the crystal conducts best. That polarisation's ε₁ first rises through zero at 1.21 eV, but with an ε₂ of 17 that is too damped to count as a plasmon. The lowest zero that is sharp, or has little loss, is the plasmon at 11.04 eV.", "Up to 8 eV, the mean ε₂ of the transitions between bands has a local peak of 29 at 1.8 eV. For light polarised across c, the ε₂ of the transitions between bands is already over 1 at 0.3 eV, the lowest energy that is looked at, so no onset is given. A clear window, in which it stays under 1 just above the plasmon, is looked for only where the plasmon lies under 5 eV.", "At 633 nm, by axis, ε is −0.41 + 30i across c and 2.7 + 26i along c. Depending on the polarisation, it reflects 60% across c and 56% along c, a contrast of 4 points.", "Between 0.5 and 5 eV, a small sphere of it in water absorbs with its most prominent peak at 1.27 eV, where its cross-section for each volume is 5.8 μm² per μm³ and ε is 2.5 + 17i for the polarisation that absorbs most. By 5 eV that cross-section has risen further, to 115. The sphere's plasmon needs ε₁ near −3.5 and a small ε₂.", "From 0.3 eV, the lowest energy that is looked at, to 1.20 eV, ε₁ is negative for one polarisation and positive for another, and that is the widest of several such stretches. But to count as hyperbolic it has to be larger in size than ε₂ in both, and no such range is 0.05 eV wide. Within that stretch it comes nearest at 0.72 eV, where ε is −24 + 36i across c and 18 + 25i along c."]}, "run_times": {"this_property": ["r²SCAN single point with independent-particle optics (10 atoms, 256 k-points, 128-point k-mesh for the optics, 131 bands, k·p interpolation between the k-points): 84 s on 4 vCPUs (AMD EPYC)."]}}